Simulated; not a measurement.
{"formula": "Rb2AuCdO", "space_group": "P2_1/m", "property": "relaxed structure and formation energy", "method": {"name": "r²SCAN+rVV10", "program": "our DFT code"}, "notes": ["The values with spin–orbit coupling rest on a further run, with no atom moved. All the others leave it out. In our tests on six compounds, our DFT code and VASP differed by 0.01 eV per atom on average in the coupling's effect on the formation energy.", "The hull is built from a list of measured and predicted phases of these elements, in the same method. Most of those were relaxed by a learned potential and then loosely by DFT, which in a few left the potential's cell as it was.", "In our tests the cohesive energies of 22 transition metals missed by 0.4 eV per atom on average, and a compound carries its elements' errors in proportion.", "The states at the Fermi level are averaged over about 0.1 eV.", "A label such as Rb1 counts that element's sites, in the structure's order.", "The formation energy is relative to bcc Rb, fcc Au, hcp Cd and O₂ molecules.", "Our list of phases has no other structure of this formula, so none was compared."], "structure": {"cell": {"a": 7.224, "b": 4.807, "c": 7.997, "beta": 102.47}, "sites": [["Rb", "2e", 0.0917, 0.25, 0.3648], ["Rb", "2e", 0.2129, 0.25, 0.9729], ["Au", "2e", 0.6085, 0.25, 0.3362], ["Cd", "2e", 0.5622, 0.25, 0.6863], ["O", "2e", 0.8496, 0.25, 0.8043]], "relaxed_in": "r²SCAN+rVV10", "before_relaxation": {"source": "a calculated one from the Alexandria database", "space_group": "P2_1/m", "cell": {"a": 7.426, "b": 4.885, "c": 8.599, "beta": 104.64}, "sites": [["Rb", "2e", 0.1039, 0.25, 0.3561], ["Rb", "2e", 0.2105, 0.25, 0.9711], ["Au", "2e", 0.6183, 0.25, 0.3424], ["Cd", "2e", 0.5556, 0.25, 0.6901], ["O", "2e", 0.8416, 0.25, 0.8141]]}}, "values": {"formation_energy_eV_per_atom": -0.719, "energy_above_hull_meV_per_atom": 78, "cohesive_energy_eV_per_atom": 2.65, "band_gap_eV": 0.0, "states_at_fermi_level_per_eV_per_atom": 0.2, "unenhanced_sommerfeld_coefficient_mJ_per_K2_per_mol_of_atoms": 0.46, "density_g_per_cm3": 6.08, "volume_Å3_per_atom": 27.12, "magnetic_order": "none", "formation_energy_with_spin_orbit_eV_per_atom": -0.706, "band_gap_with_spin_orbit_eV": 0.0, "states_at_fermi_level_with_spin_orbit_per_eV_per_atom": 0.21, "dimensions_of_bonding": 3, "is_polar": false, "nearest_neighbours_Å": {"Cd–O": 2.09, "Rb–O": 2.68, "Au–Cd": 2.69}, "neighbours": {"Rb1": "2 O at 2.83 Å (116° apart), 1 Rb at 3.43 Å and 1 Au at 3.45 Å [1 more O at 4.25 Å]", "Rb2": "3 O (1 at 2.68 and 2 at 3.08 Å) [RbO₃, with angles of 92 and 102°]", "Au": "3 Cd (2 at 2.69 and 1 at 2.89 Å) and 1 Rb at 3.45 Å", "Cd": "1 O at 2.09 Å and 3 Au (2 at 2.69 and 1 at 2.89 Å)", "O": "1 Cd at 2.09 Å and 5 Rb (1 at 2.68, 2 at 2.83 and 2 at 3.08 Å) [OCdRb₅ octahedron, uneven bonds, angles 71 to 116°]"}, "shortest_distances_of_other_pairs_Å": {"Rb–Cd": 3.55, "Cd–Cd": 3.78}, "lowest_mixture_of_other_formulas": [{"formula": "Rb6CdO4", "space_group": "P6_3mc", "share_of_atoms": 0.55, "formation_energy_eV_per_atom": -1.244, "structure_is_from": "the Materials Project"}, {"formula": "Rb2Au3", "space_group": "Immm", "share_of_atoms": 0.197, "formation_energy_eV_per_atom": -0.292, "structure_is_from": "the Materials Project"}, {"formula": "RbAu2Cd4", "space_group": "P4_2/mnm", "share_of_atoms": 0.147, "formation_energy_eV_per_atom": -0.226, "structure_is_from": "Alexandria"}, {"formula": "Au3Cd5", "space_group": "I4/mcm", "share_of_atoms": 0.105, "formation_energy_eV_per_atom": -0.207, "structure_is_from": "the Materials Project"}], "energy_above_that_mixture_meV_per_atom": 78}, "notes_on_the_results": {"notes": ["DFT reaches this structure both by itself and after a learned potential has taken the relaxation's first steps. No distortion of lower symmetry was looked for, except any that an order of spins or orbitals brings, so the crystal may be unstable against one.", "No lower state came from starting with parallel spins.", "Its electrons could fill whole bands, but these overlap the next by at least 1.95 eV."], "on_the_method": {"known_error": "On compounds with a large volume per atom in our tests, it missed measured formation enthalpies by 0.06 eV per atom and volumes by 1.7% on average. Its competing phases and elements may have used any of our builds. Put on one zero, their energies agreed within 0.13 meV per atom in nine of ten, but about one magnetic run in fifty ended in another state."}}, "run_times": {"relaxation_and_ground_state": ["The learned potential PET-MAD, first guess at the structure, which DFT may not use (10 atoms): 11 s on 4 vCPUs (Intel Xeon).", "Our DFT code, r²SCAN+rVV10 single point, 4 runs (10 atoms): from 15 s (36 k-points, spin-polarised) to 22 s (120 k-points, light settings) on 4 vCPUs (Intel Xeon), summing to 80 s.", "Our DFT code, r²SCAN+rVV10 single point, 6 runs (10 atoms): from 6 s to 16 s (both of those: 120 k-points, spin-polarised, light settings) on 16 vCPUs (Intel Xeon), summing to 57 s.", "Our DFT code, r²SCAN+rVV10 relaxation, 7 runs (10 atoms): from 8 s (54 k-points, 2 steps) to 67 s (144 k-points, 11 steps) on 16 vCPUs (Intel Xeon), summing to 4.3 min.", "Our DFT code, r²SCAN+rVV10 single point with band energies (10 atoms, 168 k-points, bands at 251 k-points): 18 s on 16 vCPUs (Intel Xeon).", "Our DFT code, r²SCAN+rVV10 single point with density of states (10 atoms, 72 k-points, 576-point k-mesh for the density of states): 13 s on 16 vCPUs (Intel Xeon).", "Our DFT code, r²SCAN+rVV10+SOC single point with density of states (10 atoms, 72 k-points, 576-point k-mesh for the density of states): 60 s on 16 vCPUs (Intel Xeon).", "Together these used 1.9 vCPU-hours."]}}